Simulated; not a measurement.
{"formula": "SnSbAsSe", "space_group": "R3m", "property": "surface energy and band edges", "of": {"face": "(0 0 0 1)", "terminations": ["Se, with Sn at 1.57 Å beneath it as cut", "Sb, with As at 1.49 Å beneath it as cut"]}, "method": {"name": "r²SCAN+rVV10 on a slab", "program": "dft"}, "notes": ["The cut breaks no bond between nearest neighbours.", "The slab's two sides differ, so its energy and stress are their means, and any pair of numbers is in the order of the terminations.", "The slab is bare and stoichiometric. A learned potential (PET-OMat) chose its cut.", "The values leave out spin–orbit coupling.", "The remaining notes are on the crystal's structure and ground state.", "Without spin–orbit coupling, a narrow gap in r²SCAN+rVV10 of a compound of Sb, Te, Hg or Tl can be too wide as well as too narrow."], "caution": "Some of these results are doubtful; see the notes after them.", "structure": {"cell": {"a": 3.832, "c": 33.414}, "sites": [["Sn", "3a", 0, 0, 0], ["Sb", "3a", 0, 0, 0.4992], ["As", "3a", 0, 0, 0.1212], ["Se", "3a", 0, 0, 0.6198]], "relaxed_in": "r²SCAN+rVV10", "starting_structure": "a calculated one from the Alexandria database", "slab": {"atoms": 8, "thickness_A": 22.3, "surface_cell": {"a": 3.83, "b": 3.83, "gamma": 120.0}}}, "values": {"mean_surface_energy_J_per_m2": null, "ionisation_energy_eV": null, "electron_affinity_eV": null}, "ground_state": {"method": "r²SCAN+rVV10", "program": "dft", "energy_above_hull_meV_per_atom": 124, "magnetic_order": "none"}, "notes_on_the_results": {"notes": ["As cut, the slab has an electric field inside, from a polar cut or from charge that passes between its sides, and it wasn't relaxed. Another termination of this face needn't have one. Such a field tilts a slab's levels, and makes its energy depend on its thickness. So its figures are unreliable, and none is given as a value."], "on_the_method": {"known_error": "None applies, since it gives no value."}}, "run_times": {"this_property": ["The learned potential PET-OMat, first guess at the structure, which DFT may not use (4 atoms): 7 s on 4 vCPUs (AMD EPYC).", "The learned potential PET-OMat, screening and relaxations of candidate slabs (at most 128 atoms, 13 faces): 2.0 min on 16 vCPUs (AMD EPYC).", "r²SCAN+rVV10 single point, 3 runs: from 12 s (4 atoms, 108 k-points) to 26 s (8 atoms, 36 k-points, cell with vacuum) on 4 vCPUs (Intel Xeon), summing to 53 s.", "r²SCAN+rVV10 single point with band energies, 2 runs (4 atoms, bands at 1 k-point): 7 s (64 k-points) and 8 s (98 k-points) on 4 vCPUs (Intel Xeon).", "HSE06 single point with band energies (4 atoms, 98 k-points, bands at 4 k-points): 37 s on 16 vCPUs (Intel Xeon).", "Together these used 47 vCPU-minutes.", "These runs were for 2 cuts of its faces together."]}}